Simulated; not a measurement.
{"formula": "Cs2Ba2PuO6", "space_group": "C2/m", "property": "relaxed structure and formation energy", "method": {"name": "r²SCAN+U (U = 1 eV on Pu)", "program": "dft", "known_error": "On 18 oxides and halides of Np and Pu in our tests, each left out of the fit of its elements' energies, it missed measured formation enthalpies by 0.04 eV per atom on average, but, partly against estimated enthalpies, it put some halides 0.05 to 0.27 too low."}, "notes": ["A learned potential took the relaxation's first steps, and DFT finished it. No distortion of lower symmetry was looked for, except any that an order of spins or orbitals brings, so the crystal may be unstable against one.", "The values with spin–orbit coupling rest on a further run, with no atom moved and the spins started along c. All the others leave it out.", "The hull is built from a list of measured and predicted phases of these elements, in the same method. Most of those were relaxed by a learned potential and then loosely by DFT, which in a few left the potential's cell as it was.", "The energies of the metals with a U, and of O₂, F₂ and Cl₂, each have a shift that is fitted to measured formation enthalpies.", "The density takes Pu's mass number as 244.", "A label such as O1 counts that element's sites, in the structure's order.", "The formation energy is relative to bcc Cs, bcc Ba, Pu's fitted energy and O₂'s fitted energy.", "Our list of phases has no other structure of this formula, so none was compared.", "The moments on plutonium are the spins alone, without the orbital moment, which opposes the spin and is usually as large or larger. The real moments on plutonium, and their order, may be quite different, or they may vanish.", "Plutonium has no stable isotope, so this crystal is radioactive.", "The formation energy isn't corrected for spin–orbit coupling.", "In our tests on NpO₂ and PuO₂, the gap in r²SCAN+U was 0.9 to 1.4 eV too narrow (against the measured gaps in McCleskey et al., J. Appl. Phys. 113, 013515, 2013).", "r²SCAN+U can choose the wrong magnetic order, or give one to a crystal that really has none."], "caution": "Some of these results are doubtful; see the notes after them.", "values": {"formation_energy_eV_per_atom": -2.574, "energy_above_hull_meV_per_atom": 42, "band_gap_eV": 1.43, "gap_is_direct": false, "least_direct_gap_eV": 1.49, "density_g_per_cm3": 5.68, "volume_Å3_per_atom": 23.38, "magnetic_order": "ferromagnetic", "kind_of_order_is_decided_in_this_method": false, "net_moment_μB_per_formula_unit": 2.0, "band_gap_with_spin_orbit_eV": 1.34, "dimensions_of_bonding": 3, "is_polar": false, "nearest_neighbours_Å": {"Pu–O": 2.09, "Ba–O": 2.65, "Cs–O": 3.01}, "neighbours": {"Cs": "6 O (2 at 3.01, 2 at 3.03 and 2 at 3.51 Å)", "Ba": "6 O (2 at 2.65, 2 at 2.70 and 2 at 2.72 Å)", "Pu": "6 O at 2.09 Å [PuO₆ octahedron, angles 85 to 95°]", "O1": "1 Pu at 2.09 Å, 2 Ba at 2.72 Å and 2 Cs at 3.01 Å", "O2": "1 Pu at 2.09 Å, 2 Ba at 2.65 and 2.70 Å and 2 Cs at 3.03 and 3.51 Å"}, "shortest_distances_of_other_pairs_Å": {"Ba–Ba": 3.62, "Cs–Cs": 3.75, "Ba–Pu": 3.78}, "lowest_mixture_of_other_formulas": [{"formula": "Cs5PuO6", "space_group": "C2/m", "share_of_atoms": 0.364, "formation_energy_eV_per_atom": -2.038, "structure_is_from": "Alexandria"}, {"formula": "Ba3PuO6", "space_group": "P2_1/c", "share_of_atoms": 0.303, "formation_energy_eV_per_atom": -3.025, "structure_is_by_analogy": true}, {"formula": "CsBa2PuO5", "space_group": "Immm", "share_of_atoms": 0.273, "formation_energy_eV_per_atom": -2.883, "structure_is_from": "Alexandria"}, {"formula": "BaO", "space_group": "Fm-3m", "share_of_atoms": 0.061, "formation_energy_eV_per_atom": -2.833, "structure_is_from": "the Materials Project"}], "energy_above_that_mixture_meV_per_atom": 42}, "structure": {"cell": {"a": 6.685, "b": 11.174, "c": 7.171, "beta": 106.19}, "sites": [["Cs", "4g", 0, 0.168, 0], ["Ba", "4h", 0, 0.3379, 0.5], ["Pu", "2c", 0, 0, 0.5], ["O", "4i", 0.2037, 0, 0.3257], ["O", "8j", 0.1804, 0.1378, 0.6598]], "relaxed_in": "r²SCAN+U (U = 1 eV on Pu)", "before_relaxation": {"source": "a calculated one from the Alexandria database", "space_group": "C2/m", "cell": {"a": 6.728, "b": 11.303, "c": 7.252, "beta": 105.3}, "sites": [["Cs", "4g", 0, 0.1648, 0], ["Ba", "4h", 0, 0.3372, 0.5], ["Pu", "2c", 0, 0, 0.5], ["O", "4i", 0.2054, 0, 0.3266], ["O", "8j", 0.1783, 0.1365, 0.6597]]}}, "notes_on_the_results": {"notes": ["The lowest orders that were compared lie within 1 meV per magnetic atom of each other, so in this method the crystal would order only below about 10 K, if at all, unless other pairs of spins couple more strongly.", "Through its 6 O, Ba shares edges with 3 Ba and 3 Pu. Through its 6 O, Pu shares edges with 6 Ba. That count leaves out Cs.", "The magnetic order is undecided, since the lowest states are too close to rank with confidence.", "Occupations of the f shells' natural orbitals, out of 1 for each spin, with U = 1 eV on Pu: Pu, majority 0.99, 0.98, 0.49, 0.48, 0.33, 0.21, 0.19 and minority 0.27, 0.25, 0.24, 0.15, 0.13, 0.09, 0.00. These 5f orbitals are found without spin–orbit coupling, which would mix them, so the real states are combinations of them.", "The electrons with a U may settle in several states, and this is the lowest that a search found in this cell. The orbitals with a U have less symmetry than the starting structure, and the atoms were free to follow.", "The band gap is indirect, from a point near k = (0.37, 0.87, −0.42) to Γ. Both edges of the gap belong to the majority spin. The least direct gap within one spin lies at the zone-boundary point k = (0, 1, 0). Here k is in the reciprocal axes of the conventional cell."]}, "run_times": {"relaxation_and_ground_state": ["The learned potential PET-OMat, first guess at the structure, which DFT may not use (11 atoms): 7 s on 4 vCPUs (AMD EPYC).", "r²SCAN+U single point, 9 runs (11 atoms): from 13 s (48 k-points, light settings) to 63 s (48 k-points, spin-polarised, light settings) on 4 vCPUs (Intel Xeon), summing to 5.4 min.", "r²SCAN+U single point, 8 runs (spin-polarised): from 11 s to 38 s (both of those: 22 atoms, 24 k-points, light settings) on 16 vCPUs, summing to 3.2 min.", "r²SCAN+U search for the lowest filling of the orbitals, 2 runs (11 atoms, spin-polarised, light settings): 24 s (18 k-points) and 59 s (12 k-points) on 4 vCPUs (Intel Xeon).", "r²SCAN+U relaxation, 5 runs (spin-polarised): from 68 s (11 atoms, 32 k-points, 7 steps) to 4.0 min (22 atoms, 96 k-points, 2 steps) on 16 vCPUs (Intel Xeon), summing to 13 min.", "r²SCAN+U single point with band energies, 3 runs (11 atoms, 192 k-points, spin-polarised): from 55 s (bands at 143 k-points) to 89 s (bands at 60 k-points) on 16 vCPUs (Intel Xeon), summing to 3.4 min.", "r²SCAN+U single point with band energies (11 atoms, 3×3×3 k-mesh, bands at 16 k-points, spin-polarised): 45 s on 4 vCPUs (Intel Xeon).", "r²SCAN+U+SOC single point with band energies (11 atoms, 3×3×3 k-mesh, bands at 16 k-points): 94 s on 16 vCPUs (Intel Xeon).", "Together these used 6.2 vCPU-hours."]}}